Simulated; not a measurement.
{"formula": "Y2Cu2Al3", "space_group": "C2/m", "property": "electric field gradients and quadrupole couplings", "method": {"name": "r²SCAN", "program": "dft", "known_error": "In our tests on 74 crystals, 83 quadrupole couplings of various elements lay typically 10% from the measured ones, and within 25% four times in five, though small ones can be far off."}, "notes": ["The gradients are for atoms at rest. Vzz is the tensor's principal value of largest size. A coupling is the size of eQVzz/h, for the isotope's tabulated quadrupole moment Q (Stone, IAEA, INDC(NDS)-0833, 2021). A site's number counts its element's sites in the structure's order."], "caution": "Some of these results are doubtful; see the notes after them.", "structure": {"cell": {"a": 10.364, "b": 4.105, "c": 6.873, "beta": 117.02}, "sites": [["Y", "4i", 0.3574, 0, 0.219], ["Cu", "4i", 0.3593, 0, 0.7797], ["Al", "2a", 0, 0, 0], ["Al", "4i", 0.1286, 0, 0.437]], "relaxed_in": "r²SCAN", "starting_structure": "a calculated one from the Alexandria database"}, "values": {"sites": {"Y": {"Vzz_1e21_V_per_m2": 3.67, "asymmetry": 0.64}, "Cu": {"Vzz_1e21_V_per_m2": 3.19, "asymmetry": 0.62, "Vzz_axis": "at 24° to its shortest bond (to Al)", "isotope": "63Cu", "quadrupole_coupling_size_MHz": 17.0, "highest_NQR_line_MHz": 9.02}, "Al1": {"Vzz_1e21_V_per_m2": 0.59, "asymmetry": 0.51, "isotope": "27Al", "quadrupole_coupling_size_MHz": 2.08, "highest_NQR_line_MHz": 0.597}, "Al2": {"Vzz_1e21_V_per_m2": 1.94, "asymmetry": 0.21, "isotope": "27Al", "quadrupole_coupling_size_MHz": 6.86, "highest_NQR_line_MHz": 2.04}}}, "ground_state": {"method": "r²SCAN", "program": "dft", "energy_above_hull_meV_per_atom": 39, "magnetic_order": "none"}, "notes_on_the_results": {"notes": ["By Löwdin's projections, Cu's d orbitals hold 9.68 electrons, and dxy + dx²−y² − (dxz + dyz)/2 − dz² is +0.02, with z along the axis of Vzz. These counts move charge from anions to cations, so they compare only between sites with like neighbours, and to about 0.03 electron. A positive imbalance makes Vzz more positive, but uneven p orbitals, which aren't counted, often outweigh it.", "At Y, Al1 and Al2, a coarser mesh of k-points may change the gradient by up to a quarter, or by 0.04 × 10²¹ V/m² where it is small."]}, "run_times": {"this_property": ["r²SCAN single point with electric field gradients, 2 runs (7 atoms): 11 s (1,470 k-points) and 17 s (2,916 k-points) on 16 vCPUs (AMD EPYC).", "r²SCAN single point (7 atoms, 672 k-points): 26 s on 4 vCPUs (AMD EPYC).", "Together these used 9.2 vCPU-minutes."]}}